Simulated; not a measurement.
{"formula": "Y2Si2O7", "space_group": "P2_1/c", "property": "point defect", "of": {"defect": "interstitial H"}, "method": {"name": "DD-RSH-CAM supercell at one k-point, with the atoms held where r²SCAN left them after a search in PBEsol, and corrected for its size", "program": "VASP 6.6.1, with our DFT code for the band gap and the permittivities, and pydefect 0.10.1 for the correction", "known_error": "Hydrogen's levels were 0.13 eV from measured ones on average in eight semiconductors, though in wide gaps it came out deep where a shallow state is also seen."}, "notes": ["Charges from +1 to −1 were calculated, in a supercell of 88 atoms whose images lie 10.4 Å apart. There, at one mean-value k-point, away from Γ, VASP relaxed eleven defect structures with PBEsol, and then, with r²SCAN, the best at each charge that the defect held. A relaxation stops, often at its first step in the second functional, once it is predicted to gain under 4 meV more in the first or 8 meV in the second, and that gain is counted. One that runs out of steps may have up to 50 meV left. The size correction (after Kumagai and Oba) uses a static permittivity of 8.5 to 10.3 by axis.", "Only its likeliest places were calculated, so a lower one may have been missed. Only the nearest neighbours are listed, so longer bonds may be left out.", "In our tests on nine oxides of Zn, Cd or main-group metals, DD-RSH-CAM's gap was always wider than the measured one, by 0.7 eV on average. So this gap may be too wide, and levels may lie nearer one edge or both than is given.", "The remaining notes are on the crystal's structure and ground state.", "The gap in r²SCAN is typically 20 to 30% too narrow, by our tests."], "caution": "Some of these results are doubtful; see the notes after them.", "values": {"host_band_gap_eV": 8.74, "stable_charges": [1, -1], "transition_levels": [{"charges": "+1/-1", "above_valence_band_eV": 5.79, "below_conduction_band_eV": 2.95}]}, "structure": {"cell": {"a": 4.701, "b": 10.852, "c": 5.595, "beta": 96.09}, "sites": [["Y", "4e", 0.388, 0.1507, 0.5927], ["Si", "4e", 0.1405, 0.6118, 0.3566], ["O", "2a", 0, 0, 0], ["O", "4e", 0.1178, 0.2019, 0.2512], ["O", "4e", 0.2946, 0.5513, 0.135], ["O", "4e", 0.3771, 0.6823, 0.5399]], "relaxed_in": "r²SCAN", "starting_structure": "a calculated one from the Materials Project"}, "ground_state": {"method": "r²SCAN", "program": "our DFT code", "energy_above_hull_meV_per_atom": 0, "magnetic_order": "none"}, "notes_on_the_results": {"notes": ["VASP then ran DD-RSH-CAM on three of the defect's structures and on the perfect cell, with the atoms held. Those are the states that were stable in r²SCAN or might become so, and the hybrid hasn't tested any other charge. The valence-band top is the perfect cell's highest level, moved by r²SCAN's step from its k-point to the true top, and the gap of 8.7 eV is DD-RSH-CAM's by our DFT code. DD-RSH-CAM's share of exact exchange falls from 100% at short range to 32% at long range, which is the inverse of the crystal's electronic permittivity, and is half way between at 0.3 Å.", "As the Fermi level rises through the gap, the defect's charge goes from +1 to −1. (+1/−1) lies 5.79 eV above the valence-band top and 2.95 eV below the conduction-band bottom. It takes more than one electron at once (negative U), and there the charge 0 lies 1.04 eV higher.", "Counting from the valence-band top, the study from r²SCAN's energies, in HSE06's gap of 6.7 eV, has (+1/−1) at 4.23 eV. That puts (+1/−1) 2.50 eV below HSE06's conduction-band bottom.", "At a charge of +1, it has 1 O at 1.04 Å. At a charge of −1, it has 2 Y at 2.16 to 2.20 Å and 5 O at 2.39 to 2.57 Å.", "Another form of this crystal is 1 meV per atom lower, so this one may be unstable to a distortion that this supercell can't hold."]}, "run_times": {"this_property": ["Our DFT code, r²SCAN DFPT permittivity and Born charges with their ground state (22 atoms, 40 k-points, further k-points of its own for the field's response): 23 s on 4 vCPUs (AMD EPYC 9R45).", "Our DFT code, RPA@r²SCAN dielectric matrix at one q-point with its ground state (22 atoms, 3 k-points, 1,184 empty bands, 150 eV screening cutoff): 22 s on 16 vCPUs (AMD EPYC).", "Our DFT code, DD-RSH-CAM single point (22 atoms, 20 k-points): 45 s on 16 vCPUs (AMD EPYC).", "Our DFT code, DD-RSH-CAM's screened stand-in single point with band energies (22 atoms, 20 k-points, bands at 3 k-points): 97 s on 16 vCPUs (AMD EPYC).", "Our DFT code, r²SCAN single point (22 atoms, 40 k-points): 12 s on 4 vCPUs (Intel Xeon 6975P-C).", "Our DFT code, HSE06 single point with band energies (22 atoms, 20 k-points, bands at 3 k-points): 71 s on 16 vCPUs (AMD EPYC).", "Our DFT code, r²SCAN single point with band energies (22 atoms, 72 k-points, bands at 4 k-points): 15 s on 4 vCPUs (AMD EPYC).", "Our DFT code, r²SCAN DFPT Γ-point phonons, permittivity and Born charges with their ground state (22 atoms, 40 k-points, further k-points of its own for the field's response): 2.4 min on 4 vCPUs (Intel Xeon 6975P-C).", "pydefect, finite-size charge corrections, 13 runs: 3 to 4 s each on 4 vCPUs (AMD EPYC), summing to 40 s.", "Its runs, timed or not, include those on the perfect crystal, and the semilocal search for the defect's structures."]}}